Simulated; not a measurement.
{"formula": "Fe2CoSi", "space_group": "F-43m", "property": "relaxed structure and ground state", "method": {"name": "HSEsol", "program": "dft", "in_general": "The crystal is relaxed with density functional theory in a plane-wave PAW code, using HSEsol, a hybrid of PBEsol with a quarter of exact exchange at short range, with spin. DFT starts from a learned potential's guess (PET-MAD or PET-OMat) where that lies near the starting structure, and from the starting structure too where the guess goes far. A few collinear magnetic orders are tried wherever a moment survives, and the relaxation keeps the starting symmetry unless such an order lowers it. All this is at 0 K, for perfectly ordered crystals, without zero-point energy, spin–orbit coupling, a Hubbard U or long-range dispersion forces. Here r²SCAN relaxes each crystal first and searches its magnetic orders. HSEsol then relaxes it again on a coarser k-mesh, and its energy is corrected to the usual mesh by the change that r²SCAN shows between the two. In HSE06, where we tested it, that leaves an error of about 2 meV per atom in an insulator, and up to 20 in a metal. Where both functionals give a crystal no moments and a gap of over 0.15 eV, and r²SCAN shows that the coarser mesh displaces its structure, that is corrected in the same way.", "caveats": ["In a magnetic alloy or element, HSEsol has several states of the d orbitals, and one of lower symmetry may lie below this one. In our tests in HSE06 one did in four of eight such metals, by 0.04 to 0.21 eV per atom. Opposed spins can themselves lower the symmetry and reach such a state, so the difference between the two orders may be off by as much.", "The hcp Co that was compared keeps the crystal's symmetry. In our tests in HSE06, a state of its d orbitals with lower symmetry lay up to 0.11 eV per atom below that, though still above fcc Co.", "HSEsol keeps HSE06's screening length, which HSE06's authors chose partly by its agreement with 13 solids' measured band gaps."]}, "notes": ["In a magnetic alloy or element, HSEsol has several states of the d orbitals, and one of lower symmetry may lie below this one. In our tests in HSE06 one did in four of eight such metals, by 0.04 to 0.21 eV per atom. Opposed spins can themselves lower the symmetry and reach such a state, so the difference between the two orders may be off by as much.", "HSEsol began from r²SCAN's result, and ran on a coarser k-mesh. Its energy is corrected to the usual mesh by the change that r²SCAN shows between the two, which in a metal leaves it uncertain by 5 to 20 meV per atom.", "The hcp Co that was compared keeps the crystal's symmetry. In our tests in HSE06, a state of its d orbitals with lower symmetry lay up to 0.11 eV per atom below that, though still above fcc Co."], "structure": {"cell": {"a": 5.562}, "sites": [["Fe", "4a", 0, 0, 0], ["Fe", "4c", 0.25, 0.25, 0.25], ["Co", "4b", 0.5, 0.5, 0.5], ["Si", "4d", 0.75, 0.75, 0.75]], "relaxed_in": "HSEsol", "starting_structure": "a calculated one from the Materials Project", "before_relaxation": {"space_group": "F-43m", "cell": {"a": 5.559}, "sites": [["Fe", "4a", 0, 0, 0], ["Fe", "4c", 0.25, 0.25, 0.25], ["Co", "4b", 0.5, 0.5, 0.5], ["Si", "4d", 0.75, 0.75, 0.75]]}}, "values": {"volume_Å3_per_atom": 10.75, "density_g_per_cm3": 7.67, "formation_energy_eV_per_atom": -0.26, "band_gap_eV": 0.0, "magnetic_order": "ferromagnetic", "net_spin_moment_μB_per_formula_unit": 6.1, "largest_atomic_spin_moment_μB": 3.01}, "notes_on_the_results": {"notes": ["Relaxed Fe₂CoSi: space group F-43m, 4 atoms in the primitive cell, 10.75 Å³ per atom, 7.67 g/cm³", "Neighbours: Fe1 has 4 Fe at 2.41 Å, 4 Si at 2.41 Å and 6 Co at 2.78 Å. Fe2 has 4 Co at 2.41 Å, 4 Fe at 2.41 Å and 6 Si at 2.78 Å. Co has 10 Fe (4 at 2.41 and 6 at 2.78 Å) and 4 Si at 2.41 Å. Si has 10 Fe (4 at 2.41 and 6 at 2.78 Å) and 4 Co at 2.41 Å. The shortest Co–Co distance is 3.93 Å and Si–Si 3.93 Å.", "Formation energy: −0.260 eV per atom, from ferromagnetic bcc Fe (space group Im-3m), ferromagnetic fcc Co (space group Fm-3m; HSEsol puts this form 172 meV per atom lower than hcp Co) and Si (space group Fd-3m).", "Magnetism: ferromagnetic, with a net moment of 6.10 μB per formula unit (μ₀M = 1.653 T). The moments within atomic spheres, whose radii are about 0.4 of each atom's shortest bond and so grow with it, are Fe1 2.19, Fe2 3.01, Co 1.48, Si −0.14 μB. r²SCAN searched the magnetic orders from 17 collinear starts, and its best with opposed spins was then relaxed in HSEsol too. In HSEsol that lies 31 meV per Fe or Co atom above parallel spins, give or take 27 on these k-meshes. In r²SCAN itself, the best order with opposed spins lies 127 meV per Fe or Co atom above parallel spins.", "r²SCAN had relaxed the crystal to 10.78 Å³ per atom.", "Band gap (HSEsol): none, so it is a metal."]}, "run_times": {"this_calculation": ["The learned potential PET-OMat, first guess at the structure, which DFT may not use (4 atoms): 11 s on 4 vCPUs (AMD EPYC).", "r²SCAN single point, 15 runs: from 3 s (4 atoms, 9×9×9 k-mesh, light settings) to 1.8 min (16 atoms, 500 k-points, spin-polarised) on 4 vCPUs, summing to 6.0 min.", "r²SCAN single point (8 atoms, 512 k-points, spin-polarised, light settings): 3 s on one H100 GPU.", "r²SCAN single point (8 atoms, 1,323 k-points, spin-polarised): 35 s on 16 vCPUs (Intel Xeon).", "r²SCAN relaxation, 2 runs (spin-polarised, 7 steps): 4 s (4 atoms, 1,024 k-points) and 5 s (16 atoms, 210 k-points) on one H100 GPU.", "r²SCAN relaxation (4 atoms, 17×17×17 k-mesh, spin-polarised, 6 steps): 11 s on 16 vCPUs (Intel Xeon).", "r²SCAN relaxation, 3 runs (8 atoms, spin-polarised): from 22 s (500 k-points, 5 steps) to 3.0 min (490 k-points, 7 steps) on 4 vCPUs, summing to 3.9 min.", "r²SCAN single point, 9 runs (spin-polarised): from 6 s (4 atoms, 9×9×9 k-mesh, light settings) to 6.5 min (8 atoms, 512 k-points, light settings) on 4 vCPUs, summing to 14 min.", "r²SCAN single point (8 atoms, 512 k-points, spin-polarised, light settings): 1.8 min on 16 vCPUs (Intel Xeon).", "r²SCAN single point, with its SCF unconverged (8 atoms, 512 k-points, spin-polarised, light settings): 2.8 min on 4 vCPUs (AMD EPYC 9R45).", "HSEsol single point, 6 runs (spin-polarised): from 37 s (4 atoms, 8×8×8 k-mesh) to 1.8 min (8 atoms, 256 k-points) on 16 vCPUs (AMD EPYC), summing to 6.0 min.", "HSEsol relaxation, 2 runs (spin-polarised): 99 s (4 atoms, 8×8×8 k-mesh, 4 steps) and 11 min (8 atoms, 256 k-points, 5 steps) on 16 vCPUs (AMD EPYC).", "Together these used 7.4 vCPU-hours and 12 s of an H100."]}}